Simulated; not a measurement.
{"formula": "Y3Rh4Ge13", "space_group": "Pm-3n", "property": "electric field gradients and quadrupole couplings", "method": {"name": "r²SCAN", "program": "dft", "known_error": "In our tests on 74 crystals, 83 quadrupole couplings of various elements lay typically 10% from the measured ones, and within 25% four times in five, though small ones can be far off."}, "notes": ["The gradients are for atoms at rest. Vzz is the tensor's principal value of largest size. A coupling is the size of eQVzz/h, for the isotope's tabulated quadrupole moment Q (Stone, IAEA, INDC(NDS)-0833, 2021). A site's number counts its element's sites in the structure's order."], "caution": "Some of these results are doubtful; see the notes after them.", "values": {"sites": {"Y": {"Vzz_1e21_V_per_m2": 6.01, "asymmetry": 0.0}, "Rh": {"Vzz_1e21_V_per_m2": 2.44, "asymmetry": 0.0}, "Ge1": {"Vzz_1e21_V_per_m2": 0.0}, "Ge2": {"Vzz_1e21_V_per_m2": 13.6, "asymmetry": 0.71, "Vzz_axis": "at 90° to its shortest bond (to Rh)", "isotope": "73Ge", "quadrupole_coupling_size_MHz": 64.5, "highest_NQR_line_MHz": 10.3}}}, "structure": {"cell": {"a": 8.965}, "sites": [["Y", "6c", 0.25, 0, 0.5], ["Rh", "8e", 0.25, 0.25, 0.25], ["Ge", "2a", 0, 0, 0], ["Ge", "24k", 0, 0.1464, 0.3076]], "relaxed_in": "r²SCAN", "starting_structure": "a calculated one from the Materials Project"}, "ground_state": {"method": "r²SCAN", "program": "dft", "energy_above_hull_meV_per_atom": 75, "magnetic_order": "none"}, "notes_on_the_results": {"notes": ["By Löwdin's projections, Ge2's p orbital along the axis of Vzz holds 0.75 electrons, and the two across it 0.96 each on average. These counts move charge from anions to cations, so they compare only between sites with like neighbours, and to about 0.03 electron. In our tests such counts followed large changes of a gradient, but not always those of about 10%.", "At Y and Rh, a coarser mesh of k-points may change the gradient by up to a quarter, or by 0.04 × 10²¹ V/m² where it is small."]}, "run_times": {"this_property": ["r²SCAN single point with electric field gradients, 2 runs (40 atoms): 17 s (5×5×5 k-mesh) and 23 s (128 k-points) on 16 vCPUs (AMD EPYC).", "r²SCAN single point (40 atoms, 128 k-points): 38 s on 16 vCPUs (AMD EPYC).", "Together these used 21 vCPU-minutes."]}}